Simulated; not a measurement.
{"formula": "RbTlGeSeS2", "space_group": "C2/m", "property": "band gap", "method": {"name": "HSE06, without phonons or spin–orbit coupling, but for the values that name the coupling", "program": "dft", "known_error": "In our tests on 150 semiconductors to which it gave 1 to 4 eV, HSE06 missed the measured gap by 0.3 eV on average, and was up to about 1 eV too narrow in ionic ones."}, "notes": ["HSE06's band edges were sought on its k-mesh, at points where the ground state's bands lie at or near their edges, and where its own levels pointed to a narrower gap. So a place that symmetry doesn't fix is usually taken from those bands, and is only rough.", "The change that spin–orbit coupling makes to the gap is from HSE06 made self-consistent with it.", "Coordinates of k are in the reciprocal axes of the conventional cell."], "values": {"band_gap_eV": 2.29, "gap_type": "indirect", "valence_top_at": "zone-boundary point k = (0.5, 0.5, 0)", "conduction_bottom_at": "near k = (0, 0, 0.33)", "least_direct_gap_eV": 2.68, "least_direct_gap_at": "zone-boundary point k = (0.5, 0.5, 0)", "band_gap_with_spin_orbit_eV": 2.25, "least_direct_gap_with_spin_orbit_eV": 2.58}, "structure": {"cell": {"a": 13.052, "b": 6.784, "c": 9.639, "beta": 124.85}, "sites": [["Rb", "4i", 0.216, 0, 0.8412], ["Tl", "4i", 0.4038, 0, 0.6113], ["Ge", "4i", 0.116, 0, 0.1867], ["Se", "4i", 0.106, 0, 0.4176], ["S", "4g", 0, 0.2468, 0], ["S", "4i", 0.3036, 0, 0.245]], "relaxed_in": "r²SCAN+rVV10", "starting_structure": "a calculated one from the Open Quantum Materials Database"}, "ground_state": {"method": "r²SCAN+rVV10", "program": "dft", "energy_above_hull_meV_per_atom": 0, "band_gap_eV": 1.82, "band_gap_with_spin_orbit_eV": 1.78, "magnetic_order": "none"}, "run_times": {"this_property": ["HSE06 single point with band energies, 2 runs (12 atoms): 15 s (16 k-points, bands at 4 k-points) and 20 s (36 k-points, bands at 6 k-points) on 16 vCPUs (AMD EPYC).", "HSE06+SOC single point with band energies (12 atoms, 16 k-points, bands at 4 k-points): 98 s on 16 vCPUs (AMD EPYC).", "Together these used 35 vCPU-minutes."]}}